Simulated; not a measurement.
{"formula": "Ti2ON", "space_group": "P4/mmm", "property": "dilute substitutional solute", "of": {"solute": "Cu"}, "method": {"name": "r²SCAN supercell, relaxed in a fixed cell and corrected for its strain", "program": "dft", "known_error": "In pure non-magnetic metals, plain r²SCAN missed 22 measured heats of solution by 0.13 eV on average and up to 0.5, 32 changes of volume by 0.6 Å³ and up to 3.8, with transition metals' the worst, and 18 bindings with a vacancy by 0.07 eV and up to 0.2, and all three heats at saturation were 0.3 to 0.7 eV too high; no compound was checked; no magnet was checked in this functional."}, "notes": ["Those differ slightly, which adds to the error of any difference between the runs, and can by itself fail a check.", "One atom of Cu took the place of one of Ti or N or O in an antiferromagnetic supercell of 96 atoms that repeats every 10.4 Å, and the atoms were relaxed in the fixed cell. Each of four unlike sites was calculated.", "No site between the atoms was calculated. Each relaxation kept its starting symmetry, so a lower form with less would have been missed. Zero-point motion and the entropy of vibrations are left out.", "An element's sites are numbered in the order in which the structure lists them."], "caution": "The crystal's structure or ground state is in some doubt; see the notes after the results.", "structure": {"cell": {"a": 3, "c": 4.247}, "sites": [["Ti", "1a", 0, 0, 0], ["Ti", "1d", 0.5, 0.5, 0.5], ["O", "1b", 0, 0, 0.5], ["N", "1c", 0.5, 0.5, 0]], "relaxed_in": "r²SCAN", "starting_structure": "an ordered model of a disordered alloy, made by putting other elements into a structure from the Materials Project or the Crystallography Open Database and relaxing it with the learned potential PET-OMat"}, "values": {"heat_of_solution_from_its_element_eV": null, "heat_of_solution_at_saturation_eV": null, "change_of_volume_Å3_per_solute_atom": null}, "ground_state": {"method": "r²SCAN", "program": "dft", "energy_above_hull_meV_per_atom": 130, "magnetic_order": "antiferromagnetic", "kind_of_order_is_decided_in_this_method": false}, "notes_on_the_results": {"notes": ["With the Cu on Ti2, a check fails. It changes the moments of atoms over 5.2 Å away by up to 0.4 μB, so the supercell has left the crystal's magnetic state. With the Cu on Ti1, a check fails. The crystal itself has a lower form, into which the defect lets it relax. With the atom put back, the supercell of 96 atoms relaxes to 4 meV per atom under the crystal, or 0.38 eV in all. There Ti has moved furthest, by 0.14 Å, and to within 0.1 Å the space group is Pmmm. In a metal, so small a gain may come from the sampling of k-points. It changes the moments of atoms over 5.2 Å away by up to 0.3 μB, so the supercell has left the crystal's magnetic state. With the Cu on N, a check fails. The crystal itself has a lower form, into which the defect lets it relax. With the atom put back, the supercell of 96 atoms relaxes to 3 meV per atom under the crystal, or 0.32 eV in all. There Ti has moved furthest, by 0.17 Å, and to within 0.1 Å the space group is Pmmm. In a metal, so small a gain may come from the sampling of k-points. It changes the moments of atoms over 5.2 Å away by up to 0.4 μB, so the supercell has left the crystal's magnetic state. So the numbers below are only as calculated, and none counts as a value.", "Its heat of solution on Ti2 is 1.89 eV, counted from fcc Cu (space group Fm-3m). That is for the growth of the host that favours the solute most, with a chemical potential, counted from the element at 0 K, of −1.00 eV for Ti, in equilibrium with solid TiN from the Materials Project and solid Ti₂O₃ from the Materials Project. It would be 2.63 eV on Ti1, 2.74 eV on N and 3.44 eV on O, in the growth that favours each. So those differences aren't site preferences. In a growth in which the host is poorest in Ti, the Cu prefers the site of Ti2 to that of N by 0.89 eV. In a growth in which the host is poorest in N, the Cu prefers the site of Ti2 to that of N by 0.82 eV. In a growth in which the host is poorest in O, the Cu prefers the site of Ti2 to that of N by 0.82 eV. None of the compounds of Cu that were calculated would form first in that growth, so the heat at saturation is the same. The higher that is, the less dissolves. The host lies 130 meV per atom above its competing phases, which set the chemical potentials. Its own atoms' are on average that much higher, and one element's may be several times that, which would shift the heats.", "Relaxing moves the nearest atoms: 4 O by 0.15 Å outwards on average; 2 N by 0.05 Å inwards on average. By the cell's stress and the host's bulk modulus, each atom of Cu would swell the crystal by 0.9 Å³, or 10% of a mean atom's volume. The Cu itself has next to no moment. The cell has a net moment of 0.76 μB.", "With the Cu on O, a check fails. The crystal itself has a lower form, into which the defect lets it relax. With the atom put back, the supercell of 96 atoms relaxes to 4 meV per atom under the crystal, or 0.38 eV in all. There Ti has moved furthest, by 0.14 Å, and to within 0.1 Å the space group is Pmmm. In a metal, so small a gain may come from the sampling of k-points. It changes the moments of atoms over 5.2 Å away by up to 0.3 μB, so the supercell has left the crystal's magnetic state. That bears on no value, but does on any figure above for that site or pair.", "The remaining notes are on the crystal's structure and ground state.", "The magnetic order is undecided, since the lowest states are too close to rank with confidence. Only some starts reach its moments, and DFT often gives such a metal moments that the real one lacks, so this one's may not be real."]}, "run_times": {"this_property": ["Choice of a supercell: 2 s on 16 vCPUs (Intel Xeon).", "r²SCAN single point, 19 runs: from 16 s (8 atoms, 2,304 k-points, spin-polarised) to 8.3 min (96 atoms, 192 k-points, spin-polarised) on 16 vCPUs (AMD EPYC), summing to 45 min.", "r²SCAN relaxation in a fixed cell, 12 runs (96 atoms, 3×3×3 k-mesh, spin-polarised): from 2.6 min (7 steps) to 16 min (11 steps) on 16 vCPUs (AMD EPYC), summing to 80 min.", "r²SCAN single point (96 atoms, 192 k-points, spin-polarised): 3.6 h on 16 vCPUs (AMD EPYC).", "Together these used 91 vCPU-hours.", "Its runs, timed or not, include those on the perfect crystal, but not any shared ones behind its elements' energies and its competing phases."]}}